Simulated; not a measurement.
{"formula": "InGaTe2", "space_group": "I4/mcm", "property": "Seebeck coefficient against doping and temperature", "of": {"carriers": "holes"}, "method": {"name": "Boltzmann equation at a constant relaxation time, on r²SCAN's bands with spin–orbit coupling and without rVV10", "program": "The DFT code and BoltzTraP2 26.3.1", "known_error": "In our tests on six undoped semimetals at 300 K, it had the wrong sign in four, and missed the measured coefficients by 9 to 177 μV/K. In later tests with the DFT code on ScAs and WSi₂, whose bands overlap by over 1 eV, it had the right signs, and missed their small coefficients by up to 7 μV/K. In our tests on 18 doped crystals with gaps under 1 eV in r²SCAN, it missed 76 measured coefficients by 24 μV/K in the median, and nine in ten by under 100."}, "notes": ["BoltzTraP2 interpolated the bands from 278 k-points that symmetry leaves distinct, and misses further points near the edges by about 1 meV.", "Each mass is that of one parabolic band with as many holes and the same conductivity or Seebeck coefficient. Those are of the holes alone, and count the undoped crystal's own among them.", "The values without an axis are for grains of all orientations side by side.", "While one sign of carrier conducts, the coefficient depends on how the relaxation time changes with energy, and not on its length. The second set of values has scattering in proportion to the density of states, which in doped crystals missed measurements by more, nearly always falling short, and sometimes had the wrong sign. Among undoped semimetals it had the measured sign in CoSi, NbP, NbAs, TaAs and ScAs, but on r²SCAN's bands not in Fe₂VAl.", "Doping only moves the Fermi level in the static crystal's bands, which is crude at 10²¹ per cm³. Phonon drag and polarons are left out, and whether the crystal can be so doped or so heated isn't calculated."], "caution": "Some of these results are doubtful; see the notes after them.", "structure": {"cell": {"a": 8.41, "c": 6.743}, "sites": [["In", "4a", 0, 0, 0.25], ["Ga", "4b", 0, 0.5, 0.25], ["Te", "8h", 0.1717, 0.6717, 0]], "relaxed_in": "r²SCAN+rVV10", "starting_structure": "a calculated one from the Materials Project"}, "values": {"net_doping_per_cm3": [1e+18, 1e+19, 1e+20, 1e+21], "seebeck_coefficient_microvolt_per_K": {"300 K": [-12, 7, 74, 14], "600 K": [-24, -14, 58, 29], "900 K": [-36, -30, 26, 44]}, "seebeck_coefficient_with_scattering_by_density_of_states_microvolt_per_K": {"300 K": [19, 30, 68, -4], "600 K": [16, 22, 59, -7], "900 K": [8, 12, 38, -7]}, "seebeck_coefficient_by_axis_microvolt_per_K": {"a": {"300 K": [13, 31, 78, 12], "600 K": [9, 17, 73, 23], "900 K": [-1, 4, 50, 35]}, "c": {"300 K": [-121, -112, 18, 30], "600 K": [-162, -158, -68, 63], "900 K": [-170, -168, -116, 96]}}, "conductivity_over_relaxation_time_1e18_per_ohm_m_s": {"300 K": [4.5, 4.5, 8.2, 45], "600 K": [8.8, 8.8, 10, 44], "900 K": [14, 13, 14, 43]}, "conductivity_over_relaxation_time_by_axis_1e18_per_ohm_m_s": {"a": {"300 K": [5.5, 5.6, 11, 58], "600 K": [11, 11, 14, 57], "900 K": [16, 16, 18, 55]}, "c": {"300 K": [2.5, 2.2, 1.7, 19], "600 K": [5.0, 4.8, 3.3, 19], "900 K": [8.5, 8.2, 6.2, 19]}}, "undoped_seebeck_coefficient_microvolt_per_K": {"300 K": -14, "600 K": -25, "900 K": -37}, "undoped_seebeck_coefficient_with_scattering_by_density_of_states_microvolt_per_K": {"300 K": 18, "600 K": 15, "900 K": 8}, "undoped_seebeck_coefficient_by_axis_microvolt_per_K": {"a": {"300 K": 11, "600 K": 8, "900 K": -2}, "c": {"300 K": -122, "600 K": -163, "900 K": -171}}, "undoped_conductivity_over_relaxation_time_1e18_per_ohm_m_s": {"300 K": 4.5, "600 K": 8.8, "900 K": 14}, "undoped_conductivity_over_relaxation_time_by_axis_1e18_per_ohm_m_s": {"a": {"300 K": 5.5, "600 K": 11, "900 K": 16}, "c": {"300 K": 2.5, "600 K": 5.0, "900 K": 8.5}}, "undoped_carriers_of_each_sign_per_cm3": {"300 K": 2.6e+19, "600 K": 5.7e+19, "900 K": 9.3e+19}, "fermi_level_below_the_valence_band_top_eV": {"300 K": [0.05, 0.06, 0.12, 0.53], "600 K": [0.06, 0.06, 0.12, 0.52], "900 K": [0.06, 0.07, 0.12, 0.51]}, "conductivity_mass_in_electron_masses": {"300 K": [0.32, 0.32, 0.36, 0.62], "600 K": [0.37, 0.37, 0.39, 0.63], "900 K": [0.41, 0.41, 0.42, 0.66]}, "seebeck_mass_in_electron_masses": {"300 K": [0.64, 0.65, 0.66, 0.47], "600 K": [0.61, 0.61, 0.59, 0.48], "900 K": [0.57, 0.56, 0.55, 0.5]}, "highest_power_factor_over_relaxation_time_1e10_W_per_m_K2_s": {"300 K": 4.4, "600 K": 7.8, "900 K": 11}, "doping_at_that_power_factor_per_cm3": {"300 K": 1e+20, "600 K": 2e+20, "900 K": 4e+20}, "seebeck_coefficient_at_that_power_factor_microvolt_per_K": {"300 K": 72, "600 K": 68, "900 K": 65}, "overlap_of_these_bands_eV": 0.05}, "ground_state": {"method": "r²SCAN+rVV10", "program": "dft", "energy_above_hull_meV_per_atom": 79, "magnetic_order": "none"}, "notes_on_the_results": {"notes": ["The undoped crystal's own electrons and holes change the coefficient by 10 μV/K or more up to 10²⁰ per cm³ at 300 K, up to 10²⁰ at 600 K and up to 10²⁰ at 900 K, and the second set's often at heavier doping and lower temperature too. Those values, of which some even have their sign reversed, hang on the overlap, and on giving electrons and holes the same relaxation time. r²SCAN can close a real gap. HSE06 gives these bands a gap of 0.05 eV.", "The bands have an overlap of 0.05 eV, against an overlap of 0.05 eV without spin–orbit coupling. A narrow gap or an overlap can change much with the method, and these results with it.", "Within 0.3 eV of their top, the valence bands have maxima at a point near k = (0.01, 0, 0.76) (2 valleys). Here k is in the reciprocal axes of the conventional cell. Valleys with a barrier of under 15 meV between them count as one.", "If the real crystal has a gap, even HSE06 may leave it too narrow or closed, since the structure was relaxed without one, which can move the bonds that set it.", "The undoped values hang on the overlap, and the coefficient above all on the assumption that electrons and holes have the same relaxation time. At 300, 600 and 900 K the two sets disagree even in its sign, so the bands alone don't settle it.", "The highest power factor is sought among the dopings of 10¹⁷ to 10²¹ per cm³ that give the coefficient the carriers' own sign, and leave the Fermi level within 0.5 eV of the overlap. At 300, 600 and 900 K its coefficient is under 100 μV/K in size, so the carriers' own conduction of heat would leave a poor thermoelectric.", "The remaining notes are on the crystal's structure and ground state.", "The ground state's bands, in r²SCAN+rVV10, touch or overlap only slightly, and that functional can close a real gap."]}, "run_times": {"this_property": ["r²SCAN single point, 2 runs (8 atoms): 6 s (45 k-points) and 13 s (360 k-points) on 4 vCPUs (AMD EPYC).", "r²SCAN single point with band energies, 3 runs (8 atoms, 192 k-points): from 14 s (bands at 35 k-points) to 22 s (bands at 94 k-points) on 4 vCPUs (AMD EPYC), summing to 54 s.", "r²SCAN single point with band energies (8 atoms, 192 k-points, bands at 309 k-points): 12 s on 16 vCPUs (AMD EPYC).", "r²SCAN+SOC single point with band energies, 4 runs (8 atoms, 6×6×6 k-mesh): from 21 s (bands at 27 k-points) to 36 s (bands at 124 k-points) on 16 vCPUs (AMD EPYC), summing to 1.7 min.", "BoltzTraP2, band interpolation and Boltzmann transport (8 atoms, 4 bands, 278 irreducible k-points): 8 s on 4 vCPUs (AMD EPYC).", "BoltzTraP2, band interpolation and search for valleys (8 atoms, 4 bands, 278 irreducible k-points): 7 s on 4 vCPUs (AMD EPYC).", "Together these used 36 vCPU-minutes."]}}